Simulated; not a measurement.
{"formula": "SiAs4Se8", "space_group": "F-43m", "property": "large polarons", "method": {"name": "r²SCAN+rVV10, by Fröhlich's model and Feynman's solution of it, from the band masses, the Born charges and the vibrations at Γ, with the response to a field in r²SCAN", "program": "dft", "known_error": "In our tests on six simple semiconductors and halides, the electrons' coupling lay within 20% of the value that follows from measurements in five (listed by Devreese, arXiv:cond-mat/0004497) and was half of it in CuCl (whose measured phonon we took from memory), and holes, edges of d or f bands and compounds of Pb, Bi or Po weren't tested."}, "notes": ["Spin–orbit coupling is left out. Where an edge is made of the levels of As or Se, other than s levels, it can change that carrier's mass severalfold, and the other values change with the mass.", "Masses are in electron masses, at the polar phonons' energy from each band edge, and α is the Fröhlich coupling. The model leaves out short-range forces, which can trap a carrier whatever its α."], "caution": "Some of these results are doubtful; see the notes after them.", "values": {"electron_frohlich_coupling": 0.474, "electron_polaron_binding_meV": 10, "electron_polaron_mass_m_e": 0.23, "hole_frohlich_coupling": 0.809, "hole_polaron_binding_meV": 18, "hole_polaron_mass_m_e": 0.67, "mean_longitudinal_polar_phonon_meV": 22}, "structure": {"cell": {"a": 10.911}, "sites": [["Si", "4a", 0, 0, 0], ["As", "16e", 0.3853, 0.3853, 0.3853], ["Se", "16e", 0.1207, 0.1207, 0.1207], ["Se", "16e", 0.6193, 0.6193, 0.6193]], "relaxed_in": "r²SCAN+rVV10", "starting_structure": "a calculated one from the Open Quantum Materials Database"}, "ground_state": {"method": "r²SCAN+rVV10", "program": "dft", "energy_above_hull_meV_per_atom": 49, "magnetic_order": "none"}, "notes_on_the_results": {"notes": ["ε∞ is 13.03 and ε₀ is 27.4, and 1/ε∞ − 1/ε₀, as a mean over directions, is 0.0402. The longitudinal polar modes that screen most lie between 14 and 31 meV.", "Electrons, at L: the conductivity mass is 0.21, and α uses ⟨√m⟩² = 0.21. Summed over the polar modes, α is 0.47, and with a mean phonon of 22 meV the length √(ħ/2mω) is 28.6 Å. The polaron is bound by 10.4 meV, and its mass is 0.23.", "Holes, at X: the conductivity mass is 0.55, and α uses ⟨√m⟩² = 0.62, over 2 bands. Summed over the polar modes, α is 0.81, and with a mean phonon of 22 meV the length √(ħ/2mω) is 16.8 Å. The polaron is bound by 17.8 meV, and its mass is 0.67. With the band's anisotropy, the coupling is taken to add to the polaron's mass as α = 1.03 would in a round band. By direction and band, the masses run from about 0.26 to 2.7 or more, so one mass stands for them only roughly.", "With so narrow a calculated gap, ε∞ and a light band's mass can be far off, and the polarons' values with them.", "The remaining notes are on the crystal's structure and ground state.", "At its size, the gap in r²SCAN+rVV10 is typically 20 to 40% too narrow, by our tests, and can be under half the real one."]}, "run_times": {"this_property": ["r²SCAN+rVV10 finite-difference Γ-point phonons with their ground state (13 atoms, 4×4×4 k-mesh): 46 s on 16 vCPUs (AMD EPYC).", "r²SCAN DFPT permittivity and Born charges with their ground state (13 atoms, 4×4×4 k-mesh, 6×6×6 k-mesh for the density and further k-points of its own for the field's response): 38 s on 16 vCPUs (AMD EPYC).", "r²SCAN+rVV10 single point with band energies, 2 runs (13 atoms, 4×4×4 k-mesh): 12 s (bands at 35 k-points) and 17 s (bands at 56 k-points) on 16 vCPUs (AMD EPYC).", "Together these used 30 vCPU-minutes."]}}